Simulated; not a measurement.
{"formula": "Ni5O8", "space_group": "R-3m", "property": "band gap and magnetic moments under pressure", "method": {"name": "r²SCAN+U (U = 2.4 eV on Ni), from cells of slightly less and more volume with the shape and atoms relaxed, at 0 K", "program": "dft", "known_error": "In our tests of r²SCAN on nine mostly stiff crystals without moments, the gap's dE/d ln V was on average 1.0 eV from the measured one and its dE/dP 7 meV per GPa, though a soft crystal's error per GPa can be many times that, and those tests say nothing of a magnet's slopes."}, "notes": ["The remaining notes are on the crystal's structure and ground state.", "In our tests on oxides of divalent Mn or Ni, the gap in r²SCAN with a U was mostly too narrow, by up to 1.8 eV.", "r²SCAN+U can choose the wrong magnetic order, or give one to a crystal that really has none."], "caution": "Some of these results are doubtful; see the notes after them.", "structure": {"cell": {"a": 5.65, "c": 14.461}, "sites": [["Ni", "3a", 0, 0, 0], ["Ni", "3b", 0, 0, 0.5], ["Ni", "9d", 0.5, 0, 0.5], ["O", "6c", 0, 0, 0.2322], ["O", "18h", 0.1537, 0.8463, 0.0973]], "relaxed_in": "r²SCAN+U (U = 2.4 eV on Ni)", "starting_structure": "a calculated one, made by putting other elements into a structure from the Materials Project or the Crystallography Open Database and relaxing it with the learned potential PET-OMat"}, "values": {"gap_slope_with_pressure_meV_per_GPa": -10.2, "gap_slope_with_log_volume_eV": 1.25, "least_direct_gap_slope_with_log_volume_eV": 0.97, "log_moment_slope_with_log_volume": 0.13, "hydrostatic_bulk_modulus_GPa": 122}, "ground_state": {"method": "r²SCAN+U", "program": "dft", "energy_above_hull_meV_per_atom": 59, "band_gap_eV": 0.94, "magnetic_order": "ferrimagnetic"}, "notes_on_the_results": {"notes": ["With 2% less and more volume (steps of 0.02 in ln V), and the shape and atoms relaxed, in the same magnetic order, the pressure changes by +2.55 and −2.34 GPa, which is a bulk modulus of 122 GPa. Each 1% of volume changes a by 0.20% and c by 0.60%.", "The r²SCAN+U gap changes by −27 meV when squeezed and by +23 meV when stretched, so dE/d ln V is 1.25 eV and dE/dP is −10.2 meV per GPa.", "The least direct gap changes by −22 meV when squeezed and by +17 meV when stretched, so its dE/d ln V is 0.97 eV and its dE/dP is −7.9 meV per GPa.", "The integral of the spin density's size, which is 0.29 μB per atom, changes by −0.28% when squeezed and by +0.26% when stretched, so d ln m/d ln V is 0.13.", "A slope of under 1 eV in the volume is within the method's error, so even its sign is unsure.", "The remaining notes are on the crystal's structure and ground state.", "Its opposed Ni moments are equal, as in an antiferromagnet, and it counts as ferrimagnetic only because no symmetry relates their sites."]}, "run_times": {"this_property": ["r²SCAN+U relaxation in a fixed cell, 5 runs (13 atoms, 7×7×7 k-mesh, spin-polarised): from 9 s (1 step) to 23 s (4 steps) on 16 vCPUs (AMD EPYC), summing to 73 s.", "r²SCAN+U single point with band energies, 3 runs (13 atoms, 7×7×7 k-mesh, bands at 38 k-points, spin-polarised): 11 to 13 s each on 16 vCPUs (AMD EPYC), summing to 35 s.", "Together these used 29 vCPU-minutes."]}}